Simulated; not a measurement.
{"formula": "NbSn3", "space_group": "Imm2", "property": "plasma frequency and Fermi velocity", "method": {"name": "r²SCAN", "program": "The DFT code and BoltzTraP2 26.3.1", "known_error": "In our tests on 28 metals, its plasma frequencies missed the measured ones by 13% in the median and were mostly too high, most of all in the magnets Fe and FeSn, at 1.7 and 2.6 times the measured."}, "notes": ["BoltzTraP2 interpolated the bands from 356 irreducible k-points. The sums over the Fermi surface are at 300 K, without spin–orbit coupling. The plasma frequency is Drude's, unscreened. All electrons are taken to have one mean free path λ, which isn't calculated. Correlations that make electrons heavier are left out.", "The remaining notes are on the crystal's structure and ground state.", "r²SCAN puts grey tin, the reference for Sn, about 0.1 eV per atom too far below white tin, the metal (against the real difference in Mehl et al., arXiv:2010.07168). So a metal's formation energy can be about 0.1 eV too high for each Sn atom, as our fit to measured intermetallics also finds, with a wide scatter. That changes its energy above the hull only where elemental Sn is a competing phase."], "structure": {"cell": {"a": 3.177, "b": 8.684, "c": 6.791}, "sites": [["Nb", "2a", 0, 0, 0], ["Sn", "2b", 0, 0.5, 0.1521], ["Sn", "4d", 0, 0.313, 0.7854]], "relaxed_in": "r²SCAN", "starting_structure": "a calculated one from the Alexandria database"}, "values": {"plasma_frequency_eV": 4.61, "rms_fermi_velocity_1e5_m_per_s": 6.96, "resistivity_times_mean_free_path_1e-16_ohm_m2": 17.0, "lowest_plasma_frequency_eV": 3.38, "highest_plasma_frequency_eV": 5.31, "resistivity_times_mean_free_path_along_best_axis_1e-16_ohm_m2": 10.9, "resistivity_times_mean_free_path_along_worst_axis_1e-16_ohm_m2": 36.9}, "ground_state": {"method": "r²SCAN", "program": "dft", "energy_above_hull_meV_per_atom": 129, "magnetic_order": "none"}, "notes_on_the_results": {"notes": ["The plasma frequency is 5.31 eV along a, 4.91 along b and 3.38 along c, with a root mean square of 4.61. On their own k-mesh, these sums have 0.39 states per eV and atom at the Fermi level.", "The resistivity times λ is 10.9 × 10⁻¹⁶ Ω m² along a, 17.4 along b and 36.9 along c, with a harmonic mean of 17.0.", "The remaining notes are on the crystal's structure and ground state.", "Another structure of this formula, one from Alexandria in space group Cmcm, lies 44 meV per atom below the crystal."]}, "run_times": {"this_property": ["r²SCAN single point with band energies, 3 runs (4 atoms, 540 k-points): from 22 s (bands at 154 k-points) to 49 s (bands at 320 k-points) on 4 vCPUs (Intel Xeon), summing to 1.7 min.", "BoltzTraP2, band interpolation and Boltzmann transport, 2 runs (4 atoms, 4 bands): 8 s (154 irreducible k-points) and 9 s (356 irreducible k-points) on 4 vCPUs (AMD EPYC).", "Together these used 8.1 vCPU-minutes."]}}